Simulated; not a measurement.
{"formula": "Ta2Mn3Al", "space_group": "P6_3/mmc", "property": "magnetic moments under pressure", "method": {"name": "r²SCAN, from cells of slightly less and more volume with the shape and atoms relaxed, at 0 K", "program": "dft", "known_error": "In our tests of r²SCAN on three strongly magnetic metals, the net moment's fall with pressure was within 12% of the measured one in two of them, but three times too small in YFe₂, and in 29 crystals whose d ln m/d ln V was 1 or more, another meta-GGA found no magnetic order in half, and typically differed by a factor of two in the rest."}, "notes": ["r²SCAN can give V, Cr or Mn moments that are too large, or that the real metal lacks, and may then make it far too soft. In one test, on ten metals in which a third or more of the atoms were of those elements and had at least 1 μB, three bulk moduli were 24 to 43% below the measured ones, and the rest within 18%.", "The values leave out spin–orbit coupling.", "The remaining notes are on the crystal's structure and ground state.", "r²SCAN can give a metal moments that are too large, or that the real one lacks, and can choose the wrong order."], "caution": "The crystal's structure or ground state is in some doubt; see the notes after the results.", "structure": {"cell": {"a": 4.94, "c": 8.157}, "sites": [["Ta", "4f", "1/3", "2/3", 0.0657], ["Mn", "6h", 0.8277, 0.6554, 0.25], ["Al", "2a", 0, 0, 0]], "relaxed_in": "r²SCAN", "starting_structure": "a guess, made by putting other elements into another crystal's structure, and relaxing or resizing it with learned potentials"}, "values": {"log_moment_slope_with_log_volume": 2.41, "hydrostatic_bulk_modulus_GPa": 138}, "ground_state": {"method": "r²SCAN", "program": "dft", "energy_above_hull_meV_per_atom": 0, "magnetic_order": "antiferromagnetic"}, "notes_on_the_results": {"notes": ["With 2% less and more volume (steps of 0.02 in ln V), and the shape and atoms relaxed, in the same magnetic order, the pressure changes by +2.89 and −2.62 GPa, which is a bulk modulus of 138 GPa. Each 1% of volume changes a by 0.34% and c by 0.32%.", "The integral of the spin density's size, which is 1.51 μB per atom, changes by −4.92% when squeezed and by +4.73% when stretched, so d ln m/d ln V is 2.41.", "The remaining notes are on the crystal's structure and ground state.", "A non-collinear magnetic order, of which none was calculated, is likely to be lower.", "In its magnetic order, a distortion strains the crystal by up to 1.6% and shifts atoms by up to 0.04 Å, which is averaged out in the structure that is given."]}, "run_times": {"this_property": ["r²SCAN relaxation in a fixed cell, 6 runs (12 atoms, 480 k-points, spin-polarised): from 46 s (3 steps) to 77 s (4 steps) on 16 vCPUs, summing to 6.5 min."]}}